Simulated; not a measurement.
{"formula": "CsLiEu2O4", "space_group": "Cmcm", "property": "band gap", "method": {"name": "HSE06, without phonons or spin–orbit coupling", "program": "dft", "known_error": "We have no test on trivalent europium, whose empty 4f level may set the gap, and in our tests on three chalcogenides of divalent europium, whose gaps start from 4f levels, HSE06 was 1 to 1.5 eV narrower than the measured gap."}, "notes": ["HSE06 with spin–orbit coupling isn't set up here for magnets.", "Spin–orbit coupling, which is left out, splits a partly filled f shell, and may change this gap markedly.", "The remaining notes are on the crystal's structure and ground state.", "r²SCAN can make the volume of a compound of divalent Eu 5% too small. It also binds trivalent Eu too weakly, by about 0.6 eV for each Eu atom beyond its usual error, in our test against measurement.", "r²SCAN can choose the wrong magnetic order in a metal."], "caution": "The crystal's structure or ground state is in some doubt; see the notes after the results.", "values": {"band_gap_eV": 2.94, "gap_type": "direct", "valence_top_at": "Γ", "conduction_bottom_at": "Γ", "least_direct_gap_eV": 2.94, "band_gap_with_spin_orbit_eV": null}, "structure": {"cell": {"a": 3.582, "b": 12.13, "c": 11.806}, "sites": [["Cs", "4c", 0, 0.1002, 0.25], ["Li", "4c", 0, 0.8212, 0.25], ["Eu", "8f", 0, 0.3663, 0.0563], ["O", "4a", 0, 0, 0], ["O", "4c", 0, 0.3935, 0.25], ["O", "8f", 0, 0.2443, 0.5971]], "relaxed_in": "r²SCAN", "starting_structure": "a guess, made by putting other elements into another crystal's structure, and relaxing or resizing it with learned potentials"}, "ground_state": {"method": "r²SCAN", "program": "dft", "energy_above_hull_meV_per_atom": 0, "band_gap_eV": 0.0, "magnetic_order": "ferromagnetic"}, "notes_on_the_results": {"notes": ["Both edges belong to the majority spin.", "The structure was relaxed as a metal's, since r²SCAN leaves it no gap.", "The remaining notes are on the crystal's structure and ground state.", "Its Eu has a moment of about 6 μB, which marks it as trivalent, or nearly so. The real trivalent ion has no moment in its ground state, since its orbital moment, which is left out here, cancels its spin. r²SCAN also puts its one empty majority-spin 4f level at or just above the Fermi level, which closes any real gap or makes it far too narrow.", "r²SCAN puts europium's filled 4f states too high, which often closes a gap, and then makes its magnetic order unreliable. In that functional the crystal's electrons nearly fill whole bands, so the real one may well be a semiconductor."]}, "run_times": {"this_property": ["HSE06 single point with band energies (16 atoms, 96 k-points, bands at 3 k-points, spin-polarised): 3.6 min on 16 vCPUs (Intel Xeon)."]}}